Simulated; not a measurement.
{"property": "XPS core-level shifts at a defect", "host": "monoclinic ZrO₂", "formula": "ZrO2", "space_group": "P2_1/c", "defect": "Cl on a site of O next to Sr on a site of Zr", "symbol": "Cl_O–Sr_Zr(+3)", "charge": 3, "series": ["Core-level shifts of Cl in monoclinic ZrO₂", "Core-level shifts of Sr in monoclinic ZrO₂", "Core-level shifts of the host's atoms around a guest on a site of O next to Sr on a site of Zr in monoclinic ZrO₂"], "method": "Every value is calculated by DFT, and not measured, in the plane-wave PAW program VASP 6.6.1. The cell has 144 sites, on a lattice from r²SCAN in our DFT code, with one mean-value k-point, a cutoff of 410 eV and the PAW files Cl_GW, O, Sr_sv and Zr_sv. The start is the lowest state of this charge in an earlier search of many sites, shapes and spins, in r²SCAN and HSE06. Its relaxation is in the meta-GGA r²SCAN, as a closed shell. That state's bonds, charges and core levels are used to choose at most three atoms, within 5.5 Å of the defect. On that structure, r²SCAN, the screened hybrid HSE06 and the GGA PBEsol give each one's binding energy as the difference of two total energies (ΔSCF), without and with a whole core hole. Its electron leaves the cell, the valence electrons relax, and the atoms and the other core electrons are held. The hole has no spin, and there is no spin–orbit coupling. Such an energy holds a constant of the PAW file, so only its shift is given, from a reference in the same supercell. Our own code aligns each cell with the perfect one by its far atoms' core levels, and takes out the potential of a charged defect's images, as Kumagai and Oba's point charges (Phys. Rev. B 89, 195205) in the crystal's calculated static permittivity. Bader charges are from critic2, with the smooth valence density summed in the whole density's basins, so they can differ from all-electron ones. The warm-ups start from neutral atoms' density, which in a charged cell draws a harmless warning from VASP's mixer (BRMIX).", "definitions": "A positive shift is to a higher binding energy. It's that between two peaks of one sample, with one Fermi level, in the limit of few defects. A defect that moves the Fermi level also moves all the peaks together, which isn't counted. A charged defect's own potential is counted, with no screening by free carriers or by a nearby defect of the other sign. The initial-state part is from the Kohn–Sham core level in the ground state, and the screening part is the rest, which is negative where the electrons screen the hole better than at the reference. The final state is the one that an SCF with a closed shell reached, and there are no satellites, widths or intensities. Few atoms lie beside a dilute defect, so a shift doesn't show that its peak could be seen. A small v is a vacancy.", "lab_check": "This method missed its lab check, whose mark was a mean miss of 25%. On 36 shifts of a host's atom with one or two known bonds changed, r²SCAN's mean miss was 0.63 eV, or 56% of the measured shifts' mean size (59% in HSE06 and 52% in PBEsol). Of the 34 that were measured at 0.3 eV or more, it gave 33 the right sign and 1 almost no shift, but it gave the smaller shift of Si–H in silicon the wrong sign. All are lines of O, C, Si, Ge or As, so no metal's line was checked, and none was measured at a lone defect in a bulk crystal. They are of the same bond at a surface, at an interface or in a film, where its strain, screening and charge differ. Our shift was too large in 13 of the 14 where our defect was charged (mostly O–H), and too small in 15 of the 22 where it was neutral. On 6 shifts between two forms of a guest, mostly in heavily doped or implanted samples, r²SCAN's mean miss was 2.55 eV (89%), with every sign right. Most of that miss is from two shifts in SiO₂ between forms of opposite charge, which it made about 2.5 times too large.", "known_error": "In our tests in r²SCAN, a cell about twice as large moved 35 shifts at 16 charged defects by a mean 0.02 eV (1.5% of their mean size) and at most 0.08, and 12 shifts at 6 neutral ones by a mean 0.04 eV (6%) and at most 0.15, at a deep defect in silicon. A cutoff of 600 eV with harder PAW files for the light elements moved 20 shifts by a mean 0.01 eV (0.7%). Like atoms' core levels in the perfect cells differ by up to 0.04 eV, and mostly by under 0.01, so a shift of under 0.1 eV means little. Searching 61 defects again, with three times the random moves, found a lower state at 7 of their 183 stable charges (4%).", "lines": [{"line": "Cl 2p", "atom": "Cl1", "which": "the defect's own Cl", "neighbours_in_r²SCAN": "4 O at 1.71 to 2.11 Å, 3 Zr at 2.55 to 3.11 Å and 1 Sr at 3.09 Å", "Bader_charge_in_r²SCAN_e": 0.78, "against": "the line of Cl_O(+1) in the same crystal", "shift_eV": {"r²SCAN": 4.22, "HSE06": 4.65, "PBEsol": 4.03}, "agreement_between_methods": "The three methods agree on the sign. They span 0.62 eV, or 14% of their mean size.", "parts_in_r²SCAN_eV": {"initial_state": 4.9, "screening": -0.68}, "alignment_and_images_included_in_r²SCAN_eV": 0.26, "reference_sites_in_r²SCAN": [{"neighbours": "5 Zr at 2.43 to 3.29 Å and 9 O at 2.64 to 3.04 Å", "Bader_charge_e": -0.68}]}, {"line": "Sr 3d", "atom": "Sr2", "which": "the defect's own Sr", "neighbours_in_r²SCAN": "7 O at 2.24 to 2.82 Å and 1 Cl at 3.09 Å", "Bader_charge_in_r²SCAN_e": 1.61, "against": "the line of Sr_Zr(-2) in the same crystal", "shift_eV": {"r²SCAN": 2.39, "HSE06": 2.5, "PBEsol": 2.26}, "agreement_between_methods": "The three methods agree on the sign. They span 0.24 eV, or 10% of their mean size.", "parts_in_r²SCAN_eV": {"initial_state": 2.34, "screening": 0.05}, "alignment_and_images_included_in_r²SCAN_eV": 0.87, "reference_sites_in_r²SCAN": [{"neighbours": "7 O at 2.28 to 2.47 Å", "Bader_charge_e": 1.58}]}, {"line": "O 1s", "atom": "O3", "which": "the O whose bonds the defect changes most, or one of several such, which is on or near a site of its own, 1.7 Å from the nearest part of the defect", "neighbours_in_r²SCAN": "1 Cl at 1.71 Å, 2 Zr at 2.17 to 2.39 Å and 1 Sr at 2.36 Å", "Bader_charge_in_r²SCAN_e": -0.97, "against": "the line of O on the same kind of site in the perfect crystal", "note": "With the hole the far atoms feel only part of the charge that they do of a hole in the perfect crystal (74% in r²SCAN and 75% in PBEsol). So some charge may have fallen towards that hole, or another final state may lie close by, and this shift is less sure.", "shift_eV": {"r²SCAN": 2.36, "HSE06": 2.54, "PBEsol": 2.22}, "shift_from_the_mean_line_of_all_its_sites_eV": {"r²SCAN": 2.14, "HSE06": 2.29, "PBEsol": 2.0}, "agreement_between_methods": "The three methods agree on the sign. They span 0.32 eV, or 13% of their mean size.", "parts_in_r²SCAN_eV": {"initial_state": 2.71, "screening": -0.35}, "alignment_and_images_included_in_r²SCAN_eV": 0.49, "reference_sites_in_r²SCAN": [{"share": 0.5, "neighbours": "4 Zr at 2.15 to 2.27 Å", "Bader_charge_e": -1.36, "shift_from_the_mean_eV": 0.22}, {"is_this_atom's": true, "share": 0.5, "neighbours": "3 Zr at 2.05 to 2.16 Å", "Bader_charge_e": -1.3, "shift_from_the_mean_eV": -0.22}]}], "structure_in_r²SCAN": {"shape": "One Cl lies between the sites, with 4 O at 1.71 to 2.11 Å, 3 Zr at 2.55 to 3.11 Å and 1 Sr at 3.09 Å. One Sr lies 0.49 Å from a 7-fold site of Zr, with 7 O at 2.24 to 2.82 Å and 1 Cl at 3.09 Å. A 3-fold site of O is empty, 3.47 Å from the Cl and 1.70 Å from the Sr. Those two atoms are 3.09 Å apart. The empty site of O is of kind 2 of 2, which has 3 Zr at 2.05 to 2.16 Å in the perfect crystal.", "largest_force_eV_per_Å": 0.02, "triplet_above_the_closed_shell_at_this_structure_and_k_point_eV": 3.63, "nearest_and_most_shifted_atoms": {"columns": "atom, x, y and z (Å from the defect's middle), Bader charge (e), and initial-state shift (eV; Cl 2p, O 1s, Sr 3d and Zr 3d) from its own site in the perfect crystal, or for one of the defect's own atoms from its reference", "rows": ["Cl1 -0.184 -2.009 -0.636 +0.78 +4.90", "Sr2 0.844 0.665 0.520 +1.61 +2.34", "O3 -0.271 -1.374 0.948 -0.97 +2.71", "O4 0.089 -0.537 -1.481 -0.98 +2.75", "O5 -0.659 -3.875 0.140 -1.17 +1.18", "O6 -0.152 -3.036 -2.483 -1.18 +1.15", "O7 1.960 1.937 1.982 -1.33 +0.02", "O8 -2.749 1.840 -0.693 -1.37 +1.12", "Zr9 -1.983 3.065 0.926 +2.62 +0.62", "O10 -0.909 1.897 2.358 -1.35 +0.76", "O11 2.302 1.952 -0.837 -1.34 +0.10", "Zr12 -1.632 0.678 -1.978 +2.59 +0.60", "O13 2.162 -0.835 2.089 -1.35 +0.09", "Zr14 -2.165 -2.431 0.916 +2.62 +0.63", "O15 -0.217 2.069 -2.328 -1.31 +0.83", "Zr16 1.764 -1.970 -2.346 +2.62 +0.56", "O17 -2.606 1.751 -3.453 -1.34 +0.81", "O18 -2.937 4.427 2.078 -1.33 +0.87"]}, "references": {"Cl_O(+1)": "One Cl lies 0.68 Å from a 3-fold site of O, with 3 Zr at 2.43 to 2.63 Å and 9 O at 2.64 to 3.04 Å. The site of O that holds Cl is of kind 2 of 2, which has 3 Zr at 2.05 to 2.16 Å in the perfect crystal.", "Sr_Zr(-2)": "One Sr lies on a 7-fold site of Zr, with 7 O at 2.28 to 2.47 Å."}, "primitive_cell_Å": ["5.1534 0.0000 -0.0098", "0.0000 5.2249 0.0000", "-0.8617 0.0000 5.2606"], "supercell_matrix": [[-1, -2, -1], [1, -2, 1], [-2, 1, 1]], "nearest_image_Å": 12.5}, "run_times": ["r²SCAN relaxation in VASP, with core levels and a triplet's single point, 3 runs (144 atoms): 1,923 to 2,804 s each on 16 vCPUs (AMD EPYC).", "r²SCAN relaxation of the perfect cell in VASP, with core levels and Bader charges (144 atoms): 405 s on 16 vCPUs (AMD EPYC).", "r²SCAN single point in VASP, and its Bader charges in critic2, 4 runs (144 atoms): 268 to 341 s each on 16 vCPUs (AMD EPYC).", "r²SCAN single points without a core hole and with each, in VASP, from a semilocal warm-up, 4 runs (144 atoms): 319 to 941 s each on 16 vCPUs (AMD EPYC, Intel Xeon).", "HSE06 single point without a core hole, in VASP, from a semilocal warm-up, 4 runs (144 atoms): 642 to 1,351 s each on 16 vCPUs (AMD EPYC, Intel Xeon).", "HSE06 single point with a core hole, in VASP, from a semilocal warm-up, 7 runs (144 atoms): 855 to 1,559 s each on 16 vCPUs (AMD EPYC, Intel Xeon).", "PBEsol single points without a core hole and with each, in VASP, from a semilocal warm-up, 4 runs (144 atoms): 167 to 598 s each on 16 vCPUs (AMD EPYC).", "PBEsol single point without a core hole, in VASP, from a semilocal warm-up (144 atoms): 140 s on 16 vCPUs (AMD EPYC)."]}